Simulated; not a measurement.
{"formula": "MgHgZn2S4", "space_group": "I-42m", "property": "point defect", "of": {"defect": "Mg on Zn's site"}, "method": {"name": "r²SCAN supercell at one k-point, searched from several starting structures in PBEsol, corrected for its size, and set against HSE06's band edges", "program": "VASP 6.6.1, with our DFT code for the band edges and the permittivity, and pydefect 0.10.1 for the correction"}, "notes": ["An electron that might trap itself beside it wasn't sought. Only the nearest neighbours are listed, so longer bonds may be left out. HSE06 often makes so wide a gap too narrow, by a few tenths of an eV or, in the widest, by over 2 eV, so levels may lie further from one edge or both than is given, and one just inside the true gap may be missed. The edges' error also passes into the formation energies of charged states, and of those with a shallow or localised carrier.", "The remaining notes are on the crystal's structure and ground state.", "The gap in r²SCAN is typically 20 to 30% too narrow, by our tests."], "caution": "Some of these results are doubtful; see the notes after them.", "structure": {"cell": {"a": 5.544, "c": 11.337}, "sites": [["Mg", "2a", 0, 0, 0], ["Hg", "2b", 0, 0, 0.5], ["Zn", "4d", 0, 0.5, 0.25], ["S", "8i", 0.2406, 0.2406, 0.1358]], "relaxed_in": "r²SCAN", "starting_structure": "a calculated one from the Alexandria database"}, "values": {"host_band_gap_eV": 2.68, "stable_charges": [0], "transition_levels": [], "formation_energy_with_fermi_level_at_valence_band_top_eV": {"+2": 0.61, "0": 0.01}, "formation_energy_with_fermi_level_in_mid_gap_eV": 0.01, "growth_for_these_energies": {"favours_the_defect": "most", "chemical_potentials_from_elements_at_0_K_eV": {"Mg": -2.87, "Zn": -1.48}, "in_equilibrium_with": ["the phases into which the crystal would decompose, in its place", "solid MgS from the Materials Project", "solid ZnS from the Materials Project"]}}, "ground_state": {"method": "r²SCAN", "program": "our DFT code", "energy_above_hull_meV_per_atom": 31, "magnetic_order": "none"}, "notes_on_the_results": {"notes": ["Charges from +2 to −2 were calculated, in a supercell of 48 atoms whose images lie 10.4 Å apart. There, at one mean-value k-point, away from Γ, VASP relaxed 16 defect structures with PBEsol, and then, with r²SCAN, the best at each charge that the defect held. A relaxation stops, often at its first step in the second functional, once it is predicted to gain under 4 meV more in the first or 8 meV in the second, and that gain is counted. One that runs out of steps may have up to 50 meV left. The size correction (after Kumagai and Oba) uses a static permittivity of 9.9.", "Aligned by the mean electrostatic potential, HSE06's valence-band top lies 0.42 eV below r²SCAN's, and its conduction-band bottom 0.19 eV above r²SCAN's, whose gap is 2.07 eV with the supercell's settings. These values leave out spin–orbit coupling, which hardly changes the ground state's gap. Unless it is said below, a deep level stays put while those edges move, so its depth changes by that edge's shift.", "The defect is neutral at every Fermi level, with no level in the gap. No positive state was found to be stable in the gap (though the crossing (+2/0) lies only 0.30 eV inside the valence band).", "At a charge of 0, it has 4 S at 2.45 Å, where Zn had 4 S at 2.35 Å.", "At a charge of +2 it or the atoms near it can rearrange, but the best such structure that was found misses being stable by 0.61 eV where it comes nearest: it has 4 S at 2.34 to 2.47 Å, where Zn had 4 S at 2.35 Å, and lies 0.6 Å off the site, and 2 S atoms have moved 0.8 to 1.0 Å off their sites, and two S have formed a bond of 2.13 Å.", "These energies put the crystal 31 meV per atom above its competing phases of other formulas, so it is taken as level with them, which narrows the chemical potentials' range or fixes them."], "on_the_method": {"known_error": "This sort of defect wasn't checked systematically, but donors' levels deeper than 0.1 eV were 0.4 eV from measured ones on average, and anion vacancies' 0.6 eV; formation energies were 0.5 eV off for Schottky and Frenkel pairs, nearly all in halides, and a like calculation of neutral oxygen vacancies was 0.8 eV off."}}, "run_times": {"this_property": ["Our DFT code, r²SCAN single point (8 atoms, 75 k-points): 6 s on 4 vCPUs (AMD EPYC).", "Our DFT code, HSE06 single point (8 atoms, 75 k-points): 24 s on 16 vCPUs (AMD EPYC).", "Our DFT code, r²SCAN single point with band energies (8 atoms, 147 k-points, bands at 4 k-points): 8 s on 4 vCPUs (AMD EPYC).", "Our DFT code, r²SCAN DFPT Γ-point phonons, permittivity and Born charges with their ground state (8 atoms, 5×5×5 k-mesh, further k-points of its own for the field's response): 35 s on 16 vCPUs (AMD EPYC).", "pydefect, finite-size charge corrections, 15 runs: 2 to 4 s each on 4 vCPUs (AMD EPYC), summing to 40 s.", "Its runs, timed or not, include those on the perfect crystal, and any on an element, but not those behind its hull of competing phases."]}}